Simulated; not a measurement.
{"formula": "Sc4Co4Ge7", "space_group": "I4/mmm", "property": "electric field gradients and quadrupole couplings", "method": {"name": "r²SCAN", "program": "dft", "known_error": "In our tests on 74 crystals, none a known magnet or with a U, 83 quadrupole couplings lay typically 10% from the measured ones, but small ones can be far off, and in four salts with nearly degenerate d orbitals Fe's Mössbauer splittings were mostly 1.6 to 3 times too large."}, "notes": ["The gradients are for atoms at rest. Vzz is the tensor's principal value of largest size. A coupling is the size of eQVzz/h, for the isotope's tabulated quadrupole moment Q (Stone, IAEA, INDC(NDS)-0833, 2021). A site's number counts its element's sites in the structure's order.", "The gradients are those of the magnetic state, whose order, uneven filling of the orbitals or slight distortion can give a site a gradient or an asymmetry that the structure's symmetry forbids. Where it makes a site's atoms differ, the largest is given. An NQR line leaves out the hyperfine field of that order, which would split it."], "caution": "Some of these results are doubtful; see the notes after them.", "values": {"sites": {"Sc1": {"Vzz_1e21_V_per_m2": -1.02, "asymmetry": 0.42, "Vzz_axis": "at right angles to c (towards a neighbouring Ge)", "isotope": "45Sc", "quadrupole_coupling_size_MHz": 5.43, "highest_NQR_line_MHz": 1.14}, "Sc2": {"Vzz_1e21_V_per_m2": -1.47, "asymmetry": 0.19, "Vzz_axis": "at right angles to c (towards a neighbouring Ge)", "isotope": "45Sc", "quadrupole_coupling_size_MHz": 7.81, "highest_NQR_line_MHz": 1.67}, "Co": {"Vzz_1e21_V_per_m2": 1.97, "asymmetry": 0.6, "isotope": "59Co", "quadrupole_coupling_size_MHz": 20.0, "highest_NQR_line_MHz": 4.12}, "Ge1": {"Vzz_1e21_V_per_m2": 12.4, "asymmetry": 0.0, "isotope": "73Ge", "quadrupole_coupling_size_MHz": 58.9, "highest_NQR_line_MHz": 9.82}, "Ge2": {"Vzz_1e21_V_per_m2": 6.33, "asymmetry": 0.56, "isotope": "73Ge", "quadrupole_coupling_size_MHz": 30.0, "highest_NQR_line_MHz": 4.87}, "Ge3": {"Vzz_1e21_V_per_m2": 11.1, "asymmetry": 0.01, "isotope": "73Ge", "quadrupole_coupling_size_MHz": 52.4, "highest_NQR_line_MHz": 8.74}, "Ge4": {"Vzz_1e21_V_per_m2": -6.31, "asymmetry": 0.02, "isotope": "73Ge", "quadrupole_coupling_size_MHz": 29.9, "highest_NQR_line_MHz": 4.99}}}, "structure": {"cell": {"a": 13.186, "c": 5.206}, "sites": [["Sc", "8h", 0.3597, 0.3597, 0], ["Sc", "8i", 0.1961, 0, 0], ["Co", "16k", 0.1479, 0.6479, 0.25], ["Ge", "4e", 0, 0, 0.25], ["Ge", "8h", 0.2064, 0.2064, 0], ["Ge", "8i", 0.4065, 0, 0], ["Ge", "8j", 0.2096, 0.5, 0]], "relaxed_in": "r²SCAN", "starting_structure": "a calculated one from the Materials Project"}, "ground_state": {"method": "r²SCAN", "program": "dft", "energy_above_hull_meV_per_atom": 0, "magnetic_order": "antiferromagnetic"}, "notes_on_the_results": {"notes": ["At Co, Ge1, Ge2, Ge3 and Ge4, a coarser mesh of k-points may change the gradient by up to a quarter, or by 0.04 × 10²¹ V/m² where it is small.", "The remaining notes are on the crystal's structure and ground state.", "DFT often gives a metal weak moments that the real one lacks, so this one's may not be real."]}, "run_times": {"this_property": ["r²SCAN single point with electric field gradients, 2 runs (30 atoms, spin-polarised): 3.5 min (160 k-points) and 5.2 min (320 k-points) on 16 vCPUs (AMD EPYC)."]}}